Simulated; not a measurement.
{"material": "amorphous Hf₅₀Mg₂₈Zr₂₂ oxide", "nominal_atomic_percent": {"Hf": 18.38, "Mg": 10.29, "O": 63.24, "Zr": 8.09}, "how_its_cells_were_made": "The learned potential PET-MAD-S 1.6 cooled 6 melts of about 99 atoms (starting temperature 4100 to 4500 K) at 94 to 270 K/ps, with its pressure corrected to DFT's, to 45% of their starting temperature, and then to 300 K in a few ps. VASP, in r²SCAN+rVV10 without spin, then relaxed each glass's atoms and volume at 0 K. Springs kept the hot anions from pairing. So fast a quench leaves more disorder than a real glass has, and the composition may really crystallise or unmix.", "cells": 6, "density": {"method": "The volume that VASP's r²SCAN+rVV10 gave after the learned potential's quench.", "known_error": "It was 4% from the measured density (root mean square) in 45 oxide glasses and dense films.", "g_per_cm3": 7.2}, "thermal_conductivity": {"method": "Calculated by the harmonic theory of Allen and Feldman, in r²SCAN+rVV10 without spin, by our plane-wave PAW DFT code. That relaxed each cell's atoms again at its volume, to 0.003 eV/Å, and found its force constants by perturbation theory, at 500 eV and Γ. They were interpolated to 4×4×4 wavevectors, with the long-ranged forces of the Born charges. A mode's diffusivity sums its couplings to the others by the heat flux, and we gave that sum's delta function a Gaussian's standard deviation of 1.2 meV, which is four spacings of the lower half of the modes. The modes have Bose–Einstein statistics, and the structure is frozen at every temperature. Anharmonicity, the long free paths of sound waves, any electrons' heat and a film's interfaces are left out.", "known_error": "It usually reads low, and it failed its check on films. For about 55 bulk oxide glasses at room temperature, it gave a median 0.8 of the measured value, and 0.65 to 1.1 for eight in ten. About a quarter of those were measured as diffusivities, which we multiplied by our own heat capacities. For 19 oxide and nitride films the median was 0.8 too, but that range was 0.5 to 1.6, and it predicted the changes between one laboratory's films no better than assuming none. In–Zn and In–Ga–Zn oxides read 0.45 to 0.75, and no oxide of Hf or Zr could be checked. Other temperatures are nearly unchecked, and the cold values can be much lower still, as Si₃N₄'s was at 100 K.", "numerical_tests": "In tests on three to fourteen oxide cells each, other k-points, a higher cutoff or HSE06 moved the value at 300 K by under 2%. Twice the atoms moved Al₂O₃'s by 2%, and SiO₂'s by −1 ± 8%. VASP's force constants, with our own sum, agreed within 3% in two cells.", "cautions": ["Some of these results are doubtful; see the notes after them."], "at_300_k_w_per_m_k": 0.883, "its_standard_error_over_the_cells": 0.02, "by_cell_at_300_k_w_per_m_k": {"1": 0.846, "2": 0.891, "3": 0.895, "4": 0.914, "5": 0.949, "6": 0.806}, "thermal_diffusivity_at_300_k_mm2_per_s": 0.344, "by_temperature_w_per_m_k": {"100 K": 0.411, "150 K": 0.588, "200 K": 0.721, "250 K": 0.816, "300 K": 0.883, "400 K": 0.966, "500 K": 1.01, "600 K": 1.04}, "notes_on_the_results": {"cautions": ["In cell 4, some interpolated modes away from Γ are imaginary, and are left out."]}}, "minimum_thermal_conductivity": {"method": "Cahill and Pohl's formula, for comparison, with the speeds of sound from Voigt's averages of VASP's r²SCAN+rVV10 elastic constants. For those a learned potential proposed how the ions follow a strain.", "known_error": "For about 75 oxides and nitrides, the value at 300 K was a median 1.0 times the measured one, and 0.7 to 1.6 for eight in ten. Such cells' Young's moduli average about a fifth under the measured ones, so the speeds are probably a tenth low.", "longitudinal_and_transverse_speeds_km_per_s": [5.21, 2.72], "at_300_k_w_per_m_k": 0.99, "at_high_temperature_w_per_m_k": 1.1}, "thermodynamics": {"method": "Our harmonic sums over the same r²SCAN+rVV10 modes of our DFT code, at constant volume.", "known_error": "They weren't checked against measurements. They leave out anharmonicity, expansion, the glass transition and the configurational entropy.", "heat_capacity_j_per_g_k": {"100 K": 0.139, "150 K": 0.216, "200 K": 0.278, "250 K": 0.323, "300 K": 0.357, "400 K": 0.398, "500 K": 0.422, "600 K": 0.436}, "vibrational_entropy_at_300_k_j_per_k_and_mole_of_atoms": 19.2, "zero_point_energy_mev_per_atom": 68.6}, "vibrations": {"method": "Our sums over the same harmonic r²SCAN+rVV10 modes and Allen–Feldman diffusivities of our DFT code, with the cells pooled. A participation ratio is 1 where all atoms share a mode's energy equally.", "known_error": "They weren't checked against measurements. In four cells of various glasses, VASP's wavenumbers agreed within about 5 cm⁻¹ (root mean square). So small a cell describes the lowest band poorly, and overstates a localised mode's participation ratio.", "columns": ["per cent of the modes", "their mean diffusivity in mm²/s", "per cent of the conductivity at 300 K", "their mean participation ratio at Γ", "per cent of the infrared intensity at Γ, by the Born charges of every cell"], "by_wavenumber_per_cm": {"0 to 50": [1.4, 1.03, 5.4, 0.18, 0.2], "50 to 100": [6.8, 0.508, 13.1, 0.22, 0.7], "100 to 150": [8.9, 0.383, 12.8, 0.25, 1.6], "150 to 200": [8.4, 0.351, 10.7, 0.33, 3.1], "200 to 250": [8.0, 0.32, 8.9, 0.38, 6.8], "250 to 300": [7.6, 0.312, 7.9, 0.38, 9.8], "300 to 350": [8.1, 0.319, 8.2, 0.38, 13.9], "350 to 400": [7.8, 0.32, 7.4, 0.38, 13.4], "400 to 450": [7.7, 0.311, 6.6, 0.38, 13.9], "450 to 500": [7.7, 0.306, 6.0, 0.36, 13.2], "500 to 550": [7.2, 0.277, 4.7, 0.33, 8.7], "550 to 600": [6.2, 0.265, 3.5, 0.31, 5.9], "600 to 650": [4.2, 0.233, 1.9, 0.25, 3.5], "650 to 700": [3.3, 0.231, 1.3, 0.25, 1.5], "700 to 750": [3.5, 0.225, 1.2, 0.22, 2.1], "750 to 800": [2.4, 0.153, 0.5, 0.12, 1.0], "800 to 850": [0.8, 0.097, 0.1, 0.06, 0.6], "850 to 900": [0.2, 0.053, 0.0, 0.03, 0.2]}}, "dielectric_response": {"method": "Perturbation theory in r²SCAN+rVV10 by our DFT code, on a shifted 2×2×2 mesh, with the ions' part from the harmonic modes at Γ. One soft mode can dominate that part in a cell, so these are medians over every cell.", "known_error": "These weren't themselves checked against measurements. In 356 oxide cells both constants were a median 2% above those of a method in VASP, whose static constant erred by about 25% against measured oxides. That one was 1.6 to 1.8 times too high for five of nine films with much La or Zr, and only 0.4 to 0.6 of the four highest measured constants, those of Nb₂O₅, SrTa₂O₆, LaLuO₃ and a bismuth borate.", "electronic_dielectric_constant": 4.13, "static_dielectric_constant": 19.5, "mean_born_charges_e": {"Hf": 4.84, "Mg": 2.16, "O": -2.39, "Zr": 4.91}}, "notes_on_the_results": {"remarks": ["1 of the 6 melts showed Bragg peaks at first, and ended amorphous only when cooled again, faster."]}, "run_times": ["r²SCAN+rVV10 relaxation, perturbation theory with a field and Allen–Feldman sums in our DFT code, 6 runs (98 to 103 atoms): 637 to 721 s each on 16 vCPUs (AMD EPYC)."]}